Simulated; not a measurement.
{"formula": "CuSbS2", "space_group": "P-1", "property": "spin–orbit splittings at the band edges", "method": {"name": "r²SCAN with spin–orbit coupling", "program": "dft", "known_error": "In our tests on 11 semiconductors with no atom heavier than tellurium, r²SCAN's split-off energies were typically 5% under the measured ones (in Carrier and Wei, arXiv:cond-mat/0403409), while its gaps are usually too narrow, and its spin splittings have had only one test against measurement (Sakano et al., arXiv:1205.3005)."}, "notes": ["The bands, and so the gap, were made self-consistent with spin–orbit coupling, with no atom moved.", "The crystal has an inversion, which with time reversal keeps every level twofold, so no band's spins are split.", "Coordinates of k are in the reciprocal axes of the conventional cell.", "The remaining notes are on the crystal's structure and ground state.", "r²SCAN+rVV10 puts Cu's and Ag's filled d levels too high, so such a compound's gap is typically 0.6 to 1.1 eV too narrow, and can close."], "structure": {"cell": {"a": 5.721, "b": 5.837, "c": 6.622, "alpha": 118.34, "beta": 102.49, "gamma": 98.08}, "sites": [["Cu", "2i", 0.0432, 0.029, 0.3368], ["Sb", "2i", 0.4094, 0.6387, 0.7818], ["S", "2i", 0.1841, 0.3661, 0.29], ["S", "2i", 0.3407, 0.1854, 0.734]], "relaxed_in": "r²SCAN+rVV10", "starting_structure": "a calculated one from the Alexandria database"}, "values": {"r²SCAN_gap_without_the_coupling_eV": 0.69, "r²SCAN_gap_with_the_coupling_eV": 0.68, "valence_top_at": "near k = (−0.32, 0.39, 0.01)", "conduction_bottom_at": "near k = (0.45, 0.51, −0.39)", "valence_spin_splitting_meV": 0, "valence_spin_splitting_coefficient_α_eV_Å": 0, "conduction_spin_splitting_meV": 0, "conduction_spin_splitting_coefficient_α_eV_Å": 0}, "measured": ["Measured on CuSbS2 (Pnma): band gap 1.5 eV (direct, p-type).", "Measured on CuSbS2 (Pnma): optical gap 1.5 eV (surface oxidised to antimony oxide, optical measurements).", "Measured on CuSbS2 (Pnma): optical gap 1.4 eV (taken as an indirect edge, at an unstated temperature, by diffuse reflectance, on a powder)."], "ground_state": {"method": "r²SCAN+rVV10", "program": "dft", "energy_above_hull_meV_per_atom": 137, "magnetic_order": "none"}, "notes_on_the_results": {"notes": ["Without the coupling, neither edge is a threefold level that lies clear of the other bands, so no split-off energy is given.", "The remaining notes are on the crystal's structure and ground state.", "Another structure of this formula, a measured one (COD 9009503) in space group Pnma, lies 135 meV per atom below the crystal."]}, "run_times": {"this_property": ["r²SCAN single point (8 atoms, 60 k-points): 12 s on 4 vCPUs (Intel Xeon).", "r²SCAN single point (8 atoms, 245 k-points): 10 s on 16 vCPUs (AMD EPYC).", "r²SCAN single point with band energies, 3 runs (8 atoms, 150 k-points): from 10 s (bands at 75 k-points) to 19 s (bands at 76 k-points) on 16 vCPUs (Intel Xeon), summing to 40 s.", "r²SCAN single point with band energies (8 atoms, 150 k-points, bands at 15 k-points): 24 s on 4 vCPUs (Intel Xeon).", "r²SCAN+SOC single point with band energies (8 atoms, 96 k-points, with a search for the band edges over many further k-points): 14 s on 16 vCPUs (AMD EPYC).", "Together these used 19 vCPU-minutes."]}}